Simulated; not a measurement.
{"formula": "TiNbCrIr", "space_group": "F-43m", "property": "orbital make-up of the electronic states", "method": {"name": "r²SCAN, with Löwdin's projections of the states", "program": "our DFT code", "known_error": "In our tests on 61 crystals, our DFT code and VASP agreed within 0.05 eV on a centre and 1 point on a share nine times in ten, but another choice of orbitals often changes a share by 10 to 60% of itself, and typically moves a centre by 0.1 eV, or by 0.3 for an early metal's d and 0.7 for a metal's p."}, "notes": ["Our DFT code projects the states on free atoms' orbitals, made orthogonal by Löwdin's method, and our own script averages over energy, so counts and shares are approximate.", "A shell's centre is the mean energy of the middle 80% of its filled states, over all its element's atoms, and its marks are the means around their 10% and 90% points. Its count includes its share of the bonds, so a formally empty shell has one too.", "Energies are from the Fermi level, and states are counted down to −12 eV, or −17 for Ti 3d, Nb 4d and Cr 3d. A shell may have gaps between its marks, so its centre is a mean and needn't be a level. Weight in a distant band can pull a mark far out, and the centre too.", "Densities of states are of both spins, and are converged to about 5%, except beside narrow peaks and in dips. Those at the Fermi level are averaged over about 0.1 eV, so beside a steep edge they take in its tail.", "The rest of the states lies in shells that aren't named, such as most elements' outer s, or in no orbital, as between the atoms. Most metals' empty p shells aren't projected on, so their neighbours' counts and shares take in part of that weight.", "These states are calculated without spin–orbit coupling, which would split Ir 5d.", "The remaining notes are on the crystal's structure and ground state.", "r²SCAN puts the magnetic metals Cr, Fe and Co too low in energy beside many of their compounds, so one that has been made can seem unstable, most of all where that element is among its competing phases."], "structure": {"cell": {"a": 6.192}, "sites": [["Ti", "4a", 0, 0, 0], ["Nb", "4b", 0.5, 0.5, 0.5], ["Cr", "4c", 0.25, 0.25, 0.25], ["Ir", "4d", 0.75, 0.75, 0.75]], "relaxed_in": "r²SCAN", "starting_structure": "a calculated one from the Alexandria database"}, "values": {"filled_shells": {"Ti 3d": {"electrons_per_atom": 2.8, "centre_eV": -2.43, "lower_mark_eV": -4.9, "upper_mark_eV": -0.9}, "Nb 4d": {"electrons_per_atom": 4.2, "centre_eV": -3.12, "lower_mark_eV": -5.3, "upper_mark_eV": -1.2}, "Cr 3d": {"electrons_per_atom": 5.3, "centre_eV": -1.47, "lower_mark_eV": -3.9, "upper_mark_eV": -0.6}, "Ir 5d": {"electrons_per_atom": 7.8, "centre_eV": -4.25, "lower_mark_eV": -5.2, "upper_mark_eV": -2.3}}, "states_at_the_fermi_level_per_eV_per_atom": 0.27, "mean_states_per_eV_per_atom_in_ranges_from_the_fermi_level": {"−1.5 to 0 eV": 1.07, "−0.3 to 0 eV": 0.15, "0 to 0.3 eV": 0.4, "0 to 1.5 eV": 1.14}, "shares_at_the_fermi_level_percent": {"Cr 3d": 32, "Nb 4d": 18, "Ti 3d": 17, "Ir 5d": 7, "the rest": 25}, "states_at_the_fermi_level_per_eV_per_atom_of_its_element": {"Ti 3d": 0.19, "Nb 4d": 0.19, "Cr 3d": 0.35, "Ir 5d": 0.079}}, "ground_state": {"method": "r²SCAN", "program": "our DFT code", "energy_above_hull_meV_per_atom": 104, "magnetic_order": "none"}, "notes_on_the_results": {"notes": ["Within 1.5 eV of the Fermi level the density of states, per eV and atom and averaged over about 0.1 eV, is highest (2.07) at +1.05 eV. Within 1.5 eV of the Fermi level it is lowest (0.13) at −0.25 eV."]}, "run_times": {"this_property": ["Our DFT code, r²SCAN single point with density of states (4 atoms, 10×10×10 k-mesh, 18×18×18 k-mesh for the density of states): 21 s on 4 vCPUs (AMD EPYC)."]}}